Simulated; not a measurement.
{"formula": "Na3Th2PaTe6", "space_group": "C2/m", "property": "band gap", "method": {"name": "HSE06, without phonons or spin–orbit coupling", "program": "dft", "known_error": "In our tests HSE06 left no gap in two magnets that are measured to have one of about 1 eV or more."}, "notes": ["The calculation keeps the crystal's symmetry, so it could miss a gap that needs orbitals or charges to order, or atoms to pair.", "The remaining notes are on the crystal's structure and ground state.", "Few compounds of Pa have been made, so a missing competing phase is likelier than usual.", "A partly filled 5f shell has several states in r²SCAN, and a calculation can end in one that is up to 0.1 eV per atom above the lowest, with another gap and another ranking of the magnetic orders. In our tests, r²SCAN's volumes for metals with moments on uranium, plutonium or americium ran from 6% too small to 15% too large.", "The ground state's moments on protactinium are the spins alone, without the orbital moments that spin–orbit coupling brings. The real moments on protactinium, and their order, may be quite different, and in many such metals they vanish.", "DFT can miss strong correlation in the 5f bands of protactinium, so the real states at the Fermi level may be quite different.", "r²SCAN+rVV10 can give a metal moments that are too large, or that the real one lacks, and can choose the wrong order."], "caution": "The crystal's structure or ground state is in some doubt; see the notes after the results.", "values": {"band_gap_eV": 0.0}, "structure": {"cell": {"a": 7.711, "b": 12.821, "c": 8.086, "beta": 106.97}, "sites": [["Na", "2a", 0, 0, 0], ["Na", "4g", 0, 0.3356, 0], ["Th", "4h", 0, 0.1765, 0.5], ["Pa", "2d", 0, 0.5, 0.5], ["Te", "4i", 0.2431, 0, 0.7387], ["Te", "8j", 0.2545, 0.3358, 0.7529]], "relaxed_in": "r²SCAN+rVV10", "starting_structure": "a calculated one from the Alexandria database"}, "ground_state": {"method": "r²SCAN+rVV10", "program": "dft", "energy_above_hull_meV_per_atom": 55, "band_gap_eV": 0.0, "band_gap_with_spin_orbit_eV": 0.0, "magnetic_order": "antiferromagnetic"}, "notes_on_the_results": {"notes": ["The remaining notes are on the crystal's structure and ground state.", "Against the structure on which the magnetic orders were first compared, the lowest one's relaxation strains the crystal by up to 1.9% and shifts atoms by up to 0.06 Å.", "Spin–orbit coupling takes the ground state's density of states at the Fermi level from 0.35 to 0.42 per eV per atom."]}, "run_times": {"this_property": ["HSE06 single point with band energies, 2 runs (24 atoms, 18 k-points, bands at 8 k-points, spin-polarised): 36 to 68 min each on 32 vCPUs (Intel Xeon).", "PBEsol+U single point, 3 runs (24 atoms, 4 k-points, spin-polarised): 54 s to 3.8 min each on 4 vCPUs (Intel Xeon), summing to 6.0 min.", "PBEsol+U search for the lowest filling of the orbitals (24 atoms, 4 k-points, spin-polarised, light settings): 11 min on 4 vCPUs (Intel Xeon).", "Together these used 57 vCPU-hours."]}}